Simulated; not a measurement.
{"formula": "CaLa2YCo", "space_group": "P4/mmm", "property": "magnetic ground state among collinear orders", "method": {"name": "r²SCAN", "program": "dft", "known_error": "On metals of V to Ni other than oxides and halides in our tests, it told rightly whether a magnet has a net moment or is an antiferromagnet in 82 of 96, made strong magnets' net moments 14% too large on average, and gave moments to 13 of 22 that have no magnetic order. Its competing phases and elements may have used any of our builds. Put on one zero, their energies agreed within 0.13 meV per atom in nine of ten, but about one magnetic run in fifty ended in another state."}, "notes": ["r²SCAN puts the magnetic metals Cr, Fe and Co too low in energy beside many of their compounds, so one that has been made can seem unstable, most of all where that element is among its competing phases."], "values": {"magnetic_order": "none", "kind_of_order_is_decided_in_this_method": true, "net_moment_μB_per_formula_unit": 0.0}, "structure": {"cell": {"a": 5.387, "c": 5.695}, "sites": [["Ca", "1a", 0, 0, 0], ["La", "2e", 0, 0.5, 0.5], ["Y", "1c", 0.5, 0.5, 0], ["Co", "1d", 0.5, 0.5, 0.5]], "relaxed_in": "r²SCAN", "starting_structure": "a calculated one from the Alexandria database"}, "ground_state": {"method": "r²SCAN", "program": "dft", "energy_above_hull_meV_per_atom": 73}, "notes_on_the_results": {"notes": ["No lower state came from starting with parallel or opposed spins. The first, coarse run had moments, which died in the relaxation."]}}